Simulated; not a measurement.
{"property": "core-level binding energies and their shifts (XPS)", "surface": "bare Cu(111)", "species": "Si2Cl6 (hexachlorodisilane), after a reaction on the surface. It is split into Cl5Si2 (bonded to the surface's Cu) and Cl (bonded to the surface's Cu). Within the adsorbate 1 Si–Cl bond opened.", "structure_from": "r²SCAN+rVV10 in our DFT code relaxed it, after a search with a learned potential. That search was for the whole adsorbate and met this product on the way, so other products may lie lower, and the barrier to it wasn't calculated. In that functional it lies at -2.01 eV from the clean slab and the free adsorbate.", "series": ["Core levels of the products of the adsorption of Si2Cl6 on the close-packed faces of bare metals, changing the metal", "Core levels of the products of the adsorption of Si2Cl6 on the metals, nitrides and oxides that meet in selective deposition, changing the surface"], "slab": "The slab was cut from the bulk crystal, with 4 atomic layers. The lowest 2 are held at the bulk's places. Here its cell has 64 Cu, 2 Si and 6 Cl in all, on 0.88 nm², which makes 1.14 of the added species per nm².", "definition": "A binding energy is the energy that takes one electron out of that atom's core shell, with the other electrons relaxed and the nuclei held, as in the main line of an X-ray photoelectron spectrum (XPS). It counts from the Fermi level. For a shift from a gas, the clean face's work function is added. A shift is this line less the other, so that a positive one is a higher binding energy. Its initial-state part is the change in the depth of the shell's Kohn–Sham level without a hole, and its final-state part is the rest, which is negative where the hole is better screened. Satellites, multiplets and vibrations are left out.", "method": "Plane-wave PAW DFT in VASP 6.6.1, in r²SCAN, RPBE and PBEsol, all on that one structure, with a cutoff of 450 eV, real-space projectors, Gaussian smearing of 0.15 eV, a shifted 4×4 mesh, and the Coulomb kernel cut off across the vacuum. The PAW files are Cu, Si_GW and Cl_GW. Each energy is the difference of two self-consistent total energies, with and without the hole (ΔSCF). The hole is spherical and has no spin, and the rest of the core is frozen. The runs have no spin. The electron goes to the Fermi level. Our own classical correction, for a charge and its mirror image with the calculated dipole, takes out the repulsion of the hole's periodic images. Charges are Bader's, from critic2, and count the hole's own. They're only a rough guide to a shift, since a hole makes its atom's basin swell, and the border between two atoms of one element moves easily. So a species' gain of Bader electrons overstates what the hole draws from the slab, most of all where its atom is bonded to the surface. A bond here is a distance within about 0.4 Å of the sum of two covalent radii.", "scale": "The calculation gives only differences, so each functional is made to match one measured line of each element, which no shift depends on: Si 2p3/2 at 107.1 eV in SiH4 gas (our estimate from the 107.3 eV that Ozaki et al., 2016 give for Si 2p, which we take for the doublet's centre); Cl 2p3/2 at 207.39 eV in HCl gas (as given by Beach, 1985); Cu 2p3/2 at 932.7 eV from the Fermi level in copper (as given by the X-Ray Data Booklet).", "known_errors": "Our lab check was on faces of metals, clean and with atoms or small molecules. r²SCAN missed 19 measured shifts of the substrate's own top atoms by 0.07 eV on average, or 20% of their mean size (RPBE by 0.06 eV and PBEsol by 0.06 eV), and by 0.1 at most, and had the right sign in 15 of the 15 of 0.2 eV or more. It missed 34 binding energies by 0.20 eV on average, or 0.05% (RPBE by 0.26 eV and PBEsol by 0.27 eV), and by 0.7 at most. In a change of those from one species or surface to another it missed by 0.29 eV, or 23% of the changes' mean size. That met our own marks. It had no case like this one, with such a species on this sort of substrate, so these values' errors may be larger. On the molecules by which we chose the PAW files, r²SCAN's shifts differed on average from those of all-electron PySCF, whose whole core relaxes, by 0.18 eV for Si (7%; 6 molecules; 0.11 eV in the final-state part alone), 0.09 eV for Cl (3%; 7 molecules; 0.03 eV in the final-state part alone) and 0.09 eV for Cu (16%; 3 molecules; 0.10 eV in the final-state part alone). In tests on Al, Cu or Ru, a line moved by 0.02 eV on average and 0.07 at most with the holes twice as far apart, at the same coverage (6 holes, in PBEsol); by 0.01 eV on average and 0.02 at most with a finer k-mesh (6 holes, in PBEsol); by 0.04 eV on average and 0.14 at most with a cutoff of 600 eV and exact projectors (6 holes, in r²SCAN). At the top of a tall species the holes' distance moved one by 0.11 eV. No thicker slab of a metal was tested. No shift of a surface species from a free molecule was checked against measurements, and such a one also has the error of the face's vacuum level. The lines are for this coverage, and include the field of the species in the other cells. In three PBEsol tests outside metals, a quarter of the coverage moved a line by 0.14 to 0.37 eV, or 14 to 27% of the species' change to the vacuum level. A line also depends on its structure: bonds 0.02 Å shorter moved one molecule's Hf 4f by 0.22 eV.", "substrate": {"about": "Its own lines are of a hole in a supercell of 64 atoms of the bulk crystal, at the slab's calculated lattice. The scales' crystals have lattices of their own, so even a pure metal's line can differ a little from the one that sets its scale.", "binding_energy_eV": {"Cu 2p3/2": {"r²SCAN": 932.8, "RPBE": 932.81, "PBEsol": 932.81}}, "clean_face's_work_function_eV": {"r²SCAN": 4.85, "RPBE": 4.61, "PBEsol": 4.92}, "work_function_with_the_species_in_r²SCAN_eV": 5.06}, "lines": [{"line": "Si 2p3/2", "atom": "Si1", "which_is": "Si in Cl5Si2, bonded to 2 Cl and Si, and to 3 Cu of the surface", "atoms_like_it_with_itself": 1, "bond_lengths_ang": {"Cl": [2.11, 2.12], "Si": [2.37], "surface Cu": [2.34, 2.43, 2.74]}, "height_over_the_clean_face's_outermost_heavy_atom_ang": 2.0, "binding_energy_eV": {"r²SCAN": 100.96, "RPBE": 100.95, "PBEsol": 100.98}, "shifts": [{"from": "free Si2Cl6's Si bonded to 3 Cl and Si", "eV": {"r²SCAN": -3.37, "RPBE": -3.39, "PBEsol": -3.15}, "initial-state_part_in_r²SCAN_eV": -0.75, "final-state_part_in_r²SCAN_eV": -2.62}], "in_r²SCAN": {"bader_charge_without_and_with_the_hole_e": [1.48, 0.48], "species'_gain_of_bader_electrons_with_the_hole": 0.99, "correction_for_the_hole's_images_already_included_eV": -0.01}}, {"line": "Cl 2p3/2", "atom": "Cl2", "which_is": "Cl, bonded to 3 Cu of the surface", "atoms_like_it_with_itself": 1, "bond_lengths_ang": {"surface Cu": [2.35, 2.36, 2.39]}, "height_over_the_clean_face's_outermost_heavy_atom_ang": 1.9, "binding_energy_eV": {"r²SCAN": 198.29, "RPBE": 198.34, "PBEsol": 198.36}, "shifts": [{"from": "free Si2Cl6's Cl bonded to Si", "eV": {"r²SCAN": -3.32, "RPBE": -3.38, "PBEsol": -3.14}, "initial-state_part_in_r²SCAN_eV": -0.31, "final-state_part_in_r²SCAN_eV": -3.01}], "in_r²SCAN": {"bader_charge_without_and_with_the_hole_e": [-0.54, -0.02], "species'_gain_of_bader_electrons_with_the_hole": 0.56, "correction_for_the_hole's_images_already_included_eV": -0.01}}, {"line": "Si 2p3/2", "atom": "Si3", "which_is": "Si in Cl5Si2, bonded to 3 Cl and Si", "atoms_like_it_with_itself": 1, "bond_lengths_ang": {"Cl": [2.04, 2.07, 2.08], "Si": [2.37]}, "height_over_the_clean_face's_outermost_heavy_atom_ang": 3.2, "binding_energy_eV": {"r²SCAN": 102.11, "RPBE": 101.98, "PBEsol": 101.95}, "shifts": [{"from": "free Si2Cl6's Si bonded to 3 Cl and Si", "eV": {"r²SCAN": -2.22, "RPBE": -2.36, "PBEsol": -2.17}, "initial-state_part_in_r²SCAN_eV": -0.07, "final-state_part_in_r²SCAN_eV": -2.15}], "in_r²SCAN": {"bader_charge_without_and_with_the_hole_e": [1.88, 1.25], "species'_gain_of_bader_electrons_with_the_hole": 0.72, "correction_for_the_hole's_images_already_included_eV": -0.03}}, {"line": "Cl 2p3/2", "atom": "Cl4", "which_is": "Cl in Cl5Si2, bonded to Si, and to Cu of the surface", "atoms_like_it_with_itself": 1, "bond_lengths_ang": {"Si": [2.08], "surface Cu": [2.66]}, "height_over_the_clean_face's_outermost_heavy_atom_ang": 2.7, "binding_energy_eV": {"r²SCAN": 199.68, "RPBE": 199.64, "PBEsol": 199.59}, "shifts": [{"from": "free Si2Cl6's Cl bonded to Si", "eV": {"r²SCAN": -1.92, "RPBE": -2.09, "PBEsol": -1.91}, "initial-state_part_in_r²SCAN_eV": 0.35, "final-state_part_in_r²SCAN_eV": -2.27}], "in_r²SCAN": {"bader_charge_without_and_with_the_hole_e": [-0.73, -0.07], "species'_gain_of_bader_electrons_with_the_hole": 0.54, "correction_for_the_hole's_images_already_included_eV": -0.04}}, {"line": "Cl 2p3/2", "atom": "Cl5", "which_is": "Cl in Cl5Si2, bonded to Si", "atoms_like_it_with_itself": 3, "bond_lengths_ang": {"Si": [2.12]}, "height_over_the_clean_face's_outermost_heavy_atom_ang": 3.0, "binding_energy_eV": {"r²SCAN": 198.92, "RPBE": 198.92, "PBEsol": 198.89}, "shifts": [{"from": "free Si2Cl6's Cl bonded to Si", "eV": {"r²SCAN": -2.68, "RPBE": -2.81, "PBEsol": -2.61}, "initial-state_part_in_r²SCAN_eV": -0.25, "final-state_part_in_r²SCAN_eV": -2.43}], "in_r²SCAN": {"bader_charge_without_and_with_the_hole_e": [-0.73, -0.07], "species'_gain_of_bader_electrons_with_the_hole": 0.64, "range_of_the_like_atoms'_initial-state_shifts_from_this_one_eV": [-0.1, 0.1], "correction_for_the_hole's_images_already_included_eV": -0.03}}, {"line": "Cl 2p3/2", "atom": "Cl6", "which_is": "Cl in Cl5Si2, bonded to Si", "atoms_like_it_with_itself": 1, "bond_lengths_ang": {"Si": [2.07]}, "height_over_the_clean_face's_outermost_heavy_atom_ang": 2.8, "binding_energy_eV": {"r²SCAN": 199.66, "RPBE": 199.61, "PBEsol": 199.57}, "shifts": [{"from": "free Si2Cl6's Cl bonded to Si", "eV": {"r²SCAN": -1.94, "RPBE": -2.11, "PBEsol": -1.93}, "initial-state_part_in_r²SCAN_eV": 0.24, "final-state_part_in_r²SCAN_eV": -2.18}], "in_r²SCAN": {"bader_charge_without_and_with_the_hole_e": [-0.73, -0.07], "species'_gain_of_bader_electrons_with_the_hole": 0.54, "correction_for_the_hole's_images_already_included_eV": -0.05}}, {"line": "Cu 2p3/2", "atom": "Cu7", "which_is": "surface Cu bonded to 9 Cu, and to Si of the species", "atoms_like_it_with_itself": 1, "bond_lengths_ang": {"Cu": "2.49 to 2.57", "species Si": [2.74]}, "height_over_the_clean_face's_outermost_heavy_atom_ang": 0.1, "binding_energy_eV": {"r²SCAN": 932.64, "RPBE": 932.64, "PBEsol": 932.64}, "shifts": [{"from": "the substrate's own line", "eV": {"r²SCAN": -0.16, "RPBE": -0.17, "PBEsol": -0.17}, "initial-state_part_in_r²SCAN_eV": -0.25, "final-state_part_in_r²SCAN_eV": 0.09}], "in_r²SCAN": {"bader_charge_without_and_with_the_hole_e": [0.07, 0.57], "correction_for_the_hole's_images_already_included_eV": 0.0}}, {"line": "Cu 2p3/2", "atom": "Cu8", "which_is": "surface Cu bonded to 9 Cu, and to Si of the species", "atoms_like_it_with_itself": 2, "bond_lengths_ang": {"Cu": "2.48 to 2.55", "species Si": [2.43]}, "height_over_the_clean_face's_outermost_heavy_atom_ang": 0.0, "binding_energy_eV": {"r²SCAN": 932.93, "RPBE": 932.93, "PBEsol": 932.93}, "shifts": [{"from": "the substrate's own line", "eV": {"r²SCAN": 0.13, "RPBE": 0.12, "PBEsol": 0.12}, "initial-state_part_in_r²SCAN_eV": 0.13, "final-state_part_in_r²SCAN_eV": 0.0}], "in_r²SCAN": {"bader_charge_without_and_with_the_hole_e": [-0.03, 0.48], "range_of_the_like_atoms'_initial-state_shifts_from_this_one_eV": [0.0, 0.21], "correction_for_the_hole's_images_already_included_eV": 0.0}}, {"line": "Cu 2p3/2", "atom": "Cu9", "which_is": "surface Cu bonded to 9 Cu, and to Cl of the species", "atoms_like_it_with_itself": 4, "bond_lengths_ang": {"Cu": "2.51 to 2.54", "species Cl": [2.66]}, "height_over_the_clean_face's_outermost_heavy_atom_ang": 0.1, "binding_energy_eV": {"r²SCAN": 932.6, "RPBE": 932.6, "PBEsol": 932.59}, "shifts": [{"from": "the substrate's own line", "eV": {"r²SCAN": -0.2, "RPBE": -0.22, "PBEsol": -0.22}, "initial-state_part_in_r²SCAN_eV": -0.32, "final-state_part_in_r²SCAN_eV": 0.12}], "in_r²SCAN": {"bader_charge_without_and_with_the_hole_e": [0.07, 0.56], "correction_for_the_hole's_images_already_included_eV": 0.0}}], "agreement_of_the_functionals": {"shifts_whose_sign_they_agree_on": 9, "shifts_whose_sign_they_disagree_on": 0, "their_mean_span": "0.14 eV, or 8% of the shifts' mean size"}, "clean_face's_top_atoms'_binding_energies_in_r²SCAN_eV": ["Cu bonded to 9 Cu, 0.0 Å deep: 932.48", "Cu bonded to 12 Cu, 2.0 Å deep: 932.77"], "structure": {"about": "In Å, with z along the outward normal. The atoms with lines are numbered, and the rest of the species and the slab's nearest atoms follow.", "cell_ang": [[10.07, 0.0, 0.0], [-5.035, 8.721, 0.0], [0.0, 0.0, 22.0]], "atoms": ["Si1 0.00 0.00 0.00", "Cl2 -0.48 5.97 -0.15", "Si3 1.63 1.24 1.19", "Cl4 3.55 0.64 0.66", "Cl5 -1.72 0.80 0.93", "Cl6 1.56 3.27 0.78", "Cu7 -1.71 0.87 -1.95", "Cu8 -0.45 -1.29 -2.01", "Cu9 3.34 0.88 -1.97", "Cl 0.32 -1.84 0.99", "Cl 1.49 1.04 3.21", "Cu 0.80 0.85 -2.03", "Cu -1.74 5.20 -1.99", "Cu -0.43 7.44 -2.01", "Cu 0.84 5.23 -2.00", "Cu -0.46 3.03 -2.07", "Cu -2.94 -1.30 -2.07", "Cu 2.05 -1.31 -2.07", "Cu -4.21 0.88 -2.06", "Cu 2.07 1.59 -4.03", "Cu -1.69 -0.58 -4.07", "Cu -0.44 -2.75 -4.06", "Cu 2.07 3.06 -2.00", "Cu 4.59 3.06 -2.04", "Cu -1.69 -3.49 -2.05", "Cu -2.98 3.05 -2.05", "Cu 3.35 -0.58 -4.04", "Cu 4.59 1.59 -4.06", "Cu 0.80 -3.50 -2.04", "Cu -2.94 1.58 -4.06", "Cu 0.83 -0.59 -4.10", "Cu -0.44 1.59 -4.07", "Cu 3.33 3.77 -4.06", "Cu -2.97 -2.78 -4.06", "Cu 2.09 -2.78 -4.05"]}, "run_times": ["the ground state of a slab in VASP, in PBEsol and then RPBE and then r²SCAN (72 atoms): 2,312 s on 16 vCPUs (AMD EPYC).", "a core hole of a slab in VASP, in PBEsol and then RPBE and then r²SCAN, 9 runs (72 atoms): 1,483 to 3,301 s each on 16 vCPUs (AMD EPYC, Intel Xeon)."]}